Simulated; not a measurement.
{"formula": "PtSnS4", "space_group": "C2/m", "property": "effective masses", "method": {"name": "r²SCAN+rVV10 without spin–orbit coupling or phonons, as the bare bands' conductivity masses, averaged over each edge's carriers at 300 K", "program": "The DFT code and BoltzTraP2 26.3.1", "known_error": "In our tests against HSE06 with spin–orbit coupling, r²SCAN's mean masses were 8% off for the electrons of 12 semiconductors and 13% off for the holes of nine, which were mostly too light."}, "notes": ["The layers lie in the bc plane.", "A carrier's mass is the harmonic mean over directions.", "The distance to the next band is the least at one k-point, among the states within 0.1 eV of the edge.", "Spin–orbit coupling on its heavy atoms can change the masses markedly.", "Coordinates of k are in the reciprocal axes of the conventional cell.", "The remaining notes are on the crystal's structure and ground state.", "The gap in r²SCAN+rVV10 is typically 20 to 30% too narrow, by our tests."], "caution": "Some of these results are doubtful; see the notes after them.", "values": {"electron_mass_mₑ": 0.71, "electron_masses_by_direction_mₑ": {"along b": 0.39, "at 17° from [10−1]": 0.91, "at 16° from [101]": 1.8}, "electron_mass_within_layers_mₑ": 0.58, "electron_density_of_states_mass_mₑ": 2.3, "effective_density_of_conduction_states_at_300_K_per_cm3": 8.9e+19, "conduction_bottom_at": "near k = (0.56, 0.22, 0.22)", "distance_to_the_next_conduction_band_eV": 0.63, "hole_mass_mₑ": 0.79, "hole_masses_by_direction_mₑ": {"at 3° from the normal to the bc plane": 0.49, "along b": 0.82, "at 3° from c": 1.7}, "hole_mass_within_layers_mₑ": 1.1, "hole_density_of_states_mass_mₑ": 1.8, "effective_density_of_valence_states_at_300_K_per_cm3": 6.3e+19, "valence_top_at": "zone-boundary point k = (1, 0, 0)", "distance_to_the_next_valence_band_eV": 0.22}, "structure": {"cell": {"a": 11.412, "b": 3.605, "c": 6.221, "beta": 100.86}, "sites": [["Pt", "2a", 0, 0, 0], ["Sn", "2d", 0, 0.5, 0.5], ["S", "4i", 0.1247, 0, 0.3552], ["S", "4i", 0.3841, 0, 0.1063]], "relaxed_in": "r²SCAN+rVV10", "starting_structure": "a calculated one from the Alexandria database"}, "ground_state": {"method": "r²SCAN+rVV10", "program": "dft", "energy_above_hull_meV_per_atom": 3, "magnetic_order": "none"}, "notes_on_the_results": {"notes": ["HSE06 puts the valence top at Γ, so the holes' masses may differ from these.", "With spin–orbit coupling the valence top is at Γ, so the holes' masses may differ from these."]}, "run_times": {"this_property": ["r²SCAN+rVV10 single point with band energies, 2 runs (6 atoms, 80 k-points): 9 s (bands at 1 k-point) and 15 s (bands at 121 k-points) on 4 vCPUs (AMD EPYC).", "r²SCAN+rVV10 single point with band energies, 4 runs (6 atoms, 80 k-points): from 8 s (bands at 252 k-points) to 10 s (bands at 320 k-points) on 16 vCPUs (AMD EPYC), summing to 37 s.", "BoltzTraP2, band interpolation and Boltzmann transport (6 atoms, 3 bands, 629 irreducible k-points): 12 s on 4 vCPUs (AMD EPYC).", "Together these used 12 vCPU-minutes."]}}